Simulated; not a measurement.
{"formula": "Sc2TiO5", "space_group": "Cmc2_1", "property": "infrared spectrum", "method": {"name": "r²SCAN, from the harmonic vibrations at Γ and the Born charges", "program": "dft", "known_error": "In our tests of r²SCAN on 200 measured infrared and Raman lines of 41 crystals, half of the frequencies were within 1.6% and nine in ten within 7%, soft ones worst, but no intensity was compared with a measurement."}, "notes": ["By symmetry, the optical modes are 8A2, seen in Raman spectra alone; and 15A1 + 7B1 + 15B2, seen in both Raman and infrared spectra.", "The lines are at their harmonic, transverse frequencies. Stability away from Γ wasn't calculated. Only some are described one by one, mostly the strongest. Intensities are areas, averaged over directions and for a mole of the formula as it's written. A relative one has the largest as 100, and is null where symmetry forbids the line. Brackets give the direction of the field that is absorbed. Only the main shares of the kinetic energy are given. A line with no motion named may still stretch bonds.", "The remaining notes are on the crystal's structure and ground state.", "In a wide-gap oxide of Ti, V, Nb, Ta, Mo or W, the gap in r²SCAN is typically 0 to 15% below the measured edge of absorption, by our tests."], "structure": {"cell": {"a": 3.844, "b": 10.14, "c": 10.242}, "sites": [["Sc", "4a", 0, 0.1372, 0], ["Sc", "4a", 0, 0.1943, 0.3129], ["Ti", "4a", 0, 0.1331, 0.6226], ["O", "4a", 0, 0.0371, 0.1824], ["O", "4a", 0, 0.0539, 0.455], ["O", "4a", 0, 0.2289, 0.8049], ["O", "4a", 0, 0.3008, 0.4957], ["O", "4a", 0, 0.3148, 0.1332]], "relaxed_in": "r²SCAN", "starting_structure": "a calculated one from the Materials Project"}, "values": {"infrared_active_lines": 37, "strongest_line_cm-1": 414, "its_intensity_km_per_mol": 2760, "total_intensity_km_per_mol": 10519, "highest_polar_longitudinal_frequency_cm-1": 857, "lines": [{"frequency_cm-1": 113, "symmetry": "A2", "relative_intensity": null, "raman_active": true, "kinetic_energy": "Ti 67%, O 27%"}, {"frequency_cm-1": 283, "symmetry": "A1 (∥ c)", "relative_intensity": 24, "raman_active": true, "kinetic_energy": "O 72%, Sc 24%"}, {"frequency_cm-1": 322, "symmetry": "A1 (∥ c)", "relative_intensity": 48, "raman_active": true, "kinetic_energy": "O 64%, Sc 24%", "motion": "stretches Ti–O"}, {"frequency_cm-1": 324, "symmetry": "B2 (∥ b)", "relative_intensity": 16, "raman_active": true, "kinetic_energy": "O 52%, Sc 43%"}, {"frequency_cm-1": 414, "symmetry": "B1 (∥ a)", "relative_intensity": 100, "raman_active": true, "kinetic_energy": "O 77%, Sc 23%", "motion": "stretches Ti–O"}, {"frequency_cm-1": 434, "symmetry": "B2 (∥ b)", "relative_intensity": 34, "raman_active": true, "kinetic_energy": "O 76%, Sc 22%"}, {"frequency_cm-1": 441, "symmetry": "B2 (∥ b)", "relative_intensity": 18, "raman_active": true, "kinetic_energy": "O 80%, Sc 18%"}, {"frequency_cm-1": 534, "symmetry": "A1 (∥ c)", "relative_intensity": 17, "raman_active": true, "kinetic_energy": "O 79%, Ti 16%", "motion": "stretches Ti–O"}, {"frequency_cm-1": 725, "symmetry": "B2 (∥ b)", "relative_intensity": 20, "raman_active": true, "kinetic_energy": "O 81%", "motion": "stretches Ti–O"}, {"frequency_cm-1": 745, "symmetry": "B2 (∥ b)", "relative_intensity": 3, "raman_active": true, "kinetic_energy": "O 89%", "motion": "stretches Ti–O"}], "all_absorbing_lines_cm-1": [139, 139, 166, 175, 202, 223, 244, 250, 253, 270, 283, 291, 322, 324, 338, 342, 351, 378, 396, 414, 434, 439, 441, 451, 459, 465, 481, 497, 527, 534, 556, 607, 658, 667, 725, 741, 745], "their_relative_intensities": [0, 1, 13, 1, 0, 2, 1, 1, 4, 9, 24, 1, 48, 16, 3, 10, 2, 13, 2, 100, 34, 3, 18, 3, 2, 1, 0, 2, 2, 17, 1, 10, 11, 3, 20, 0, 3]}, "ground_state": {"method": "r²SCAN", "program": "dft", "energy_above_hull_meV_per_atom": 0, "magnetic_order": "none"}, "notes_on_the_results": {"notes": ["The Born charges, as means over directions and each element's atoms, are 3.80 for Sc, 5.16 for Ti and −2.55 for O."]}, "run_times": {"this_property": ["r²SCAN DFPT Γ-point phonons, permittivity and Born charges with their ground state (16 atoms, 48 k-points, 192-point k-mesh for the field's response in a reduced basis): 4.5 min on 16 vCPUs (AMD EPYC)."]}}